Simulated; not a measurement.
{"formula": "LaTi2Al20", "space_group": "Fd-3m", "property": "relaxed structure and ground state", "method": {"name": "PBE+D3", "program": "dft", "in_general": "The crystal is relaxed with density functional theory in a plane-wave PAW code, using PBE+D3, with spin. That is PBE, a GGA functional, with the D3(BJ) correction for dispersion forces. DFT starts from a learned potential's guess (PET-MAD or PET-OMat) where that lies near the starting structure, and from the starting structure too where the guess goes far. A few collinear magnetic orders are tried wherever a moment survives, and the relaxation keeps the starting symmetry unless such an order lowers it. All this is at 0 K, for perfectly ordered crystals, without zero-point energy, spin–orbit coupling or a Hubbard U."}, "values": {"volume_Å3_per_atom": 16.76, "density_g_per_cm3": 3.34, "formation_energy_eV_per_atom": -0.24, "band_gap_eV": 0.0, "magnetic_order": "none"}, "structure": {"origin_choice": 2, "cell": {"a": 14.555}, "sites": [["La", "8a", 0.125, 0.125, 0.125], ["Ti", "16d", 0.5, 0.5, 0.5], ["Al", "16c", 0, 0, 0], ["Al", "48f", 0.4873, 0.125, 0.125], ["Al", "96g", 0.0591, 0.0591, 0.3257]], "relaxed_in": "PBE+D3", "starting_structure": "a measured one from the Crystallography Open Database", "before_relaxation": {"space_group": "Fd-3m", "origin_choice": 2, "cell": {"a": 14.771}, "sites": [["La", "8a", 0.125, 0.125, 0.125], ["Ti", "16d", 0.5, 0.5, 0.5], ["Al", "16c", 0, 0, 0], ["Al", "48f", 0.4871, 0.125, 0.125], ["Al", "96g", 0.0591, 0.0591, 0.3256]]}}, "measured": ["Measured at 298 K: a = 14.771 Å (Kangas et al., Journal of Solid State Chemistry, 2012; COD 1562862). The relaxed volume is 4.3% smaller. In the measured cell, the relaxed fractional coordinates put every atom within 0.01 Å of its measured place."], "notes_on_the_results": {"notes": ["Relaxed LaTi₂Al₂₀: space group Fd-3m, 46 atoms in the primitive cell, 16.76 Å³ per atom, 3.34 g/cm³", "Neighbours: La has 16 Al (4 at 3.15 and 12 at 3.22 Å). Ti has 12 Al (6 at 2.58 and 6 at 2.81 Å) [icosahedron]. Al1 has 12 Al at 3.11 Å and 2 La at 3.15 Å. Al2 has 2 Ti at 2.58 Å and 10 Al (2 at 2.71, 4 at 2.83 and 4 at 2.86 Å). Al3 has 10 Al at 2.71 to 3.11 Å, 1 Ti at 2.81 Å and 1 La at 3.22 Å.", "Formation energy: −0.240 eV per atom, from double hcp La (space group P6_3/mmc), ω-Ti (space group P6/mmm; PBE+D3 puts this form 15 meV per atom lower than hcp Ti) and fcc Al (space group Fm-3m).", "Magnetism: no moments survive from a start with parallel spins.", "Band gap (PBE+D3): none, so it is a metal. The density of states at the Fermi level, averaged over about 0.1 eV, is 0.34 per eV per atom."]}, "run_times": {"this_calculation": ["The learned potential PET-MAD, first guess at the structure, which DFT may not use (46 atoms): 7 s on 4 vCPUs (AMD EPYC).", "PBE+D3 single point, 2 runs (46 atoms): 15 s (4×4×4 k-mesh, light settings) and 39 s (16 k-points, spin-polarised) on 4 vCPUs (AMD EPYC).", "PBE+D3 single point, 2 runs (46 atoms): 6 s (5×5×5 k-mesh) and 7 s (4×4×4 k-mesh, spin-polarised, light settings) on 16 vCPUs (AMD EPYC).", "PBE+D3 relaxation (46 atoms, 4×4×4 k-mesh, 4 steps): 10 s on 16 vCPUs (AMD EPYC).", "PBE+D3 single point with band energies (46 atoms, 4×4×4 k-mesh, bands at 32 k-points): 39 s on 16 vCPUs (Intel Xeon).", "s-dftd3, D3 dispersion energies at several volumes (46 atoms): 1 s on 4 vCPUs (Intel Xeon).", "Together these used 21 vCPU-minutes."]}}